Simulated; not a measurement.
{"formula": "LiN3", "space_group": "C2/m", "property": "doping limits", "method": {"name": "r²SCAN supercells of the charged native defects, at one k-point, corrected for their size, and set against HSE06's band edges", "program": "VASP 6.6.1, with our DFT code for the band edges and the permittivity, and pydefect 0.10.1 for the correction", "known_error": "Where two crystals' limits differed by 0.75 eV or more, the one with the lower value had reached the higher measured carrier density in 26 of 26 p-type pairs, mostly against three oxides, and 36 of 47 n-type ones, and in wide gaps the limits can be too hopeful by 0.7 eV or more."}, "notes": ["The limits are from vacancies of Li and N; the vacancy of a whole N₃ group; interstitial Li and N; the antisites Li on N and N on Li. Net charges are in brackets, with any spin. The elements' usual charges are no guide here, so each is taken with its electrons paired at growing charges of both signs, up to one that is too great for it, and beyond 4 only as far as its ions' full charges lead. One that involves only Li keeps its usual charge, though. Unpaired electrons are tried where one of those states has a level for them. A listed state needn't be the defect's stable one anywhere in the gap, and at a high charge may include carriers that the host traps beside it. A defect that rebuilds its bonds in a way that wasn't calculated may cost less, which would make a limit too hopeful. No group was calculated as an interstitial. The supercell has 72 atoms, and its images lie 9.7 Å apart. There, at one mean-value k-point, away from Γ, VASP relaxed 73 defect structures with PBEsol, and then, with r²SCAN, each defect's best at each charge that it held. A relaxation stops, often at its first step in the second functional, once it is predicted to gain under 4 meV more in the first or 8 meV in the second, and that gain is counted. One that runs out of steps may have up to 50 meV left. The size correction (after Kumagai and Oba) uses a static permittivity of 6.6 to 13.4 by axis.", "A limit is the Fermi level at which the first of these native defects costs nothing, and says nothing of whether a dopant dissolves or is shallow.", "The remaining notes are on the crystal's structure and ground state.", "r²SCAN makes azides too stable beside N₂. So an azide can seem stable though the real one would release energy by giving off N₂.", "The gap in r²SCAN is typically 20 to 30% too narrow, by our tests."], "caution": "Some of these results are doubtful; see the notes after them.", "values": {"host_band_gap_eV": 5.02, "p_type_limit_above_valence_band_eV": 2.8, "n_type_limit_below_conduction_band_eV": 0.82, "growth_for_these_limits": "the only one that competing phases leave", "are_only_lower_bounds": true}, "structure": {"cell": {"a": 5.541, "b": 3.296, "c": 4.849, "beta": 105.03}, "sites": [["Li", "2a", 0, 0, 0], ["N", "2d", 0, 0.5, 0.5], ["N", "4i", 0.3849, 0, 0.2605]], "relaxed_in": "r²SCAN", "starting_structure": "a calculated one from the Materials Project"}, "ground_state": {"method": "r²SCAN", "program": "our DFT code", "energy_above_hull_meV_per_atom": 52, "magnetic_order": "none"}, "notes_on_the_results": {"notes": ["Aligned by the mean electrostatic potential, HSE06's valence-band top lies 0.47 eV below r²SCAN's, and its conduction-band bottom 0.37 eV above r²SCAN's, whose gap is 4.17 eV with the supercell's settings. The chemical potentials are bounded by the crystal's competing phases, calculated in our DFT code with r²SCAN at 0 K, and by N₂ at 1000 K and 1 bar, with free energies from CODATA and the NIST-JANAF tables. Any lower form of its own formula is ignored. These energies put the crystal 48 meV per atom above its competing phases of other formulas, so it is taken as level with them, which narrows the chemical potentials' range or fixes them.", "p-type limit: 2.80 eV, counted from the valence-band top into the gap. With the Fermi level there, the N vacancy (+) costs nothing. This is with chemical potentials, counted from the elements at 0 K, of −0.84 eV for Li and 0.00 eV for N, in equilibrium with solid LiN₂ from our own calculations. By these energies the crystal can't form from N₂ at 1000 K and 1 bar (−1.03 eV for N).", "In that growth, with the Fermi level at the valence-band top, the formation energies, in the order in which the donors would pin it, are −2.80 eV for the N vacancy (+), −2.60 eV for the N₃ vacancy (+), −4.03 eV for Li on N (2+), −2.00 eV for interstitial Li (+), −1.82 eV for Li on N (+, spin 1/2), −0.70 eV for interstitial N (+), 3.68 eV for interstitial N (3+), 3.22 eV for interstitial N (2+, spin 1/2), 5.93 eV for N on Li (2+) and 6.61 eV for N on Li (+, spin 1/2). Where a defect costs more at a greater charge, by these energies it never takes that charge with the Fermi level in the gap. Around the N vacancy (+), its 2 nearest N (at first 1.17 Å away) move about 0.6 Å inwards, and two N have formed a bond of 1.11 Å.", "n-type limit: 0.82 eV, counted from the conduction-band bottom into the gap. With the Fermi level there, the Li vacancy (−) costs nothing. This is in the same growth. The limit depends on how stable solid LiN₂ really is, for which only a predicted structure was used.", "In that growth, with the Fermi level at the conduction-band bottom, the formation energies, in the order in which the acceptors would pin it, are −0.82 eV for the Li vacancy (−), −0.11 eV for the N vacancy (−, spin 1), 0.09 eV for the N vacancy (2−, spin 1/2), 0.16 eV for the N vacancy (3−), 0.39 eV for Li on N (3−, spin 1/2), 0.86 eV for Li on N (4−), 0.83 eV for interstitial N (3−), 0.56 eV for Li on N (2−, spin 1), 1.68 eV for Li on N (5−, spin 1/2), 1.16 eV for interstitial N (2−, spin 1/2), 0.77 eV for Li on N (−, spin 1/2), 1.69 eV for N on Li (2−), 0.87 eV for interstitial N (−), 0.98 eV for N on Li (−, spin 1/2) and 1.97 eV for the N₃ vacancy (−). Where a defect costs more at a greater charge, by these energies it never takes that charge with the Fermi level in the gap. For N on Li (4−) there is only a rough estimate from PBEsol, by which it would pin the Fermi level later. Around the Li vacancy (−), its 6 nearest N (at first 2.18 to 2.27 Å away) move about 0.15 Å outwards.", "HSE06 often falls short in a gap this wide. DD-RSH-CAM, a hybrid whose exact exchange follows the crystal's screening in r²SCAN, puts the band edges 7.0 eV apart, by our DFT code and without spin–orbit coupling. With its edges in place of HSE06's, the same defects would give a p-type limit of 3.91 eV and an n-type limit of 1.72 eV. In our tests on four oxides and nitrides, published n-type limits lay within about 0.2 eV of DD-RSH-CAM's, and three p-type ones between the two hybrids'.", "The N vacancy (3+), the N vacancy (2+), the N₃ vacancy (3+), the N₃ vacancy (2+), Li on N (4+), Li on N (3+), N on Li (4+) and N on Li (3+) are left out, since each doesn't hold that charge here, and takes electrons from the valence band or from distant atoms. The N₃ vacancy (3−) and the N₃ vacancy (2−) are left out, since each doesn't hold that charge here, and gives electrons to the conduction band or to distant atoms. Whether a defect holds a charge was tested only in PBEsol or r²SCAN, so a state that is left out might be held with the Fermi level between r²SCAN's band edge and HSE06's. A hole or an electron in a wide orbital that is made of a band's own states is taken to move with that band's edge from r²SCAN to HSE06. The formation energies above include that change, which is 0.75 eV for the N₃ vacancy (−).", "A self-trapped electron in the perfect crystal, which isn't counted here, costs nothing with the Fermi level 1.41 eV below the conduction-band bottom, so by this method it pins the Fermi level there first."]}, "run_times": {"this_property": ["Our DFT code, r²SCAN single point (4 atoms, 196 k-points): 6 s on 4 vCPUs (Intel Xeon).", "Our DFT code, HSE06 single point with band energies (4 atoms, 147 k-points, bands at 6 k-points): 8 s on 16 vCPUs (Intel Xeon).", "Our DFT code, r²SCAN single point with band energies (4 atoms, 405 k-points, bands at 4 k-points): 9 s on 4 vCPUs (Intel Xeon).", "Our DFT code, r²SCAN DFPT Γ-point phonons, permittivity and Born charges with their ground state (4 atoms, 196 k-points, further k-points of its own for the field's response): 13 s on 4 vCPUs (AMD EPYC).", "pydefect, finite-size charge corrections, 102 runs: 2 to 3 s each on 4 vCPUs, summing to 3.6 min.", "Our DFT code, r²SCAN DFPT permittivity and Born charges with their ground state (4 atoms, 196 k-points, further k-points of its own for the field's response): 8 s on 4 vCPUs (AMD EPYC).", "Our DFT code, RPA@r²SCAN dielectric matrix at one q-point with its ground state (4 atoms, 15 k-points, 384 empty bands, 150 eV screening cutoff): 5 s on 4 vCPUs (Intel Xeon).", "Our DFT code, DD-RSH-CAM single point (4 atoms, 147 k-points): 8 s on 16 vCPUs (Intel Xeon).", "Our DFT code, DD-RSH-CAM's screened stand-in single point with band energies (4 atoms, 147 k-points, bands at 6 k-points): 13 s on 16 vCPUs (Intel Xeon).", "Its runs, timed or not, include those on the perfect crystal, and any on an element, but not those behind its hull of competing phases."]}}